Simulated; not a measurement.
{"formula": "Sc8Ru2Zn", "space_group": "Imm2", "property": "plasma frequency and Fermi velocity", "method": {"name": "r²SCAN", "program": "The DFT code and BoltzTraP2 26.3.1", "known_error": "In our tests on 28 metals, its plasma frequencies missed the measured ones by 13% in the median and were mostly too high, most of all in the magnets Fe and FeSn, at 1.7 and 2.6 times the measured."}, "notes": ["BoltzTraP2 interpolated the bands from 408 irreducible k-points. The sums over the Fermi surface are at 300 K, without spin–orbit coupling. The plasma frequency is Drude's, unscreened. All electrons are taken to have one mean free path λ, which isn't calculated. Correlations that make electrons heavier are left out."], "structure": {"cell": {"a": 4.845, "b": 14.58, "c": 6.39}, "sites": [["Sc", "2a", 0, 0, 0], ["Sc", "2b", 0, 0.5, 0.2153], ["Sc", "4d", 0, 0.162, 0.6234], ["Sc", "4d", 0, 0.2095, 0.0902], ["Sc", "4d", 0, 0.3879, 0.7694], ["Ru", "4d", 0, 0.3289, 0.394], ["Zn", "2a", 0, 0, 0.4169]], "relaxed_in": "r²SCAN", "starting_structure": "a calculated one from the Alexandria database"}, "values": {"plasma_frequency_eV": 1.89, "rms_fermi_velocity_1e5_m_per_s": 1.73, "resistivity_times_mean_free_path_1e-16_ohm_m2": 25.8, "lowest_plasma_frequency_eV": 1.19, "highest_plasma_frequency_eV": 2.44, "resistivity_times_mean_free_path_along_best_axis_1e-16_ohm_m2": 16.0, "resistivity_times_mean_free_path_along_worst_axis_1e-16_ohm_m2": 55.5}, "ground_state": {"method": "r²SCAN", "program": "dft", "energy_above_hull_meV_per_atom": 22, "magnetic_order": "none"}, "notes_on_the_results": {"notes": ["The plasma frequency is 2.44 eV along a, 1.84 along c and 1.19 along b, with a root mean square of 1.89. On their own k-mesh, these sums have 0.95 states per eV and atom at the Fermi level.", "The resistivity times λ is 16.0 × 10⁻¹⁶ Ω m² along a, 27.9 along c and 55.5 along b, with a harmonic mean of 25.8."]}, "run_times": {"this_property": ["r²SCAN single point with band energies, 5 runs (11 atoms, 192 k-points): from 14 s (bands at 65 k-points) to 38 s (bands at 320 k-points) on 16 vCPUs (AMD EPYC), summing to 2.4 min.", "BoltzTraP2, band interpolation and Boltzmann transport, 3 runs (11 atoms, 7 bands): from 3 s (65 irreducible k-points) to 4 s (408 irreducible k-points) on 4 vCPUs (AMD EPYC), summing to 11 s.", "Together these used 39 vCPU-minutes."]}}